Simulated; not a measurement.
{"formula": "NaAl5Ti2O12", "space_group": "Pbam", "property": "surface energy and band edges", "of": {"face": "(1 2 0)", "terminations": ["half a plane of O, with Al at 0.94 Å, Na (out of NaAl) at 1.05 Å, AlO at 1.57 Å, O (out of AlO) at 1.70 Å, half a plane of O at 2.10 Å and O at 2.41 Å beneath it as cut", "O, with half a plane of O at 0.17 Å, Al (out of AlO) at 0.61 Å, O at 0.89 Å, Al at 1.11 Å, Al (out of NaAl) at 1.22 Å, O at 1.56 Å, AlO at 1.74 Å, AlO at 1.86 Å, half a plane of O at 2.27 Å and O at 2.45 Å beneath it as cut"]}, "method": {"name": "r²SCAN on a slab", "program": "dft"}, "notes": ["The cut isn't flat, but goes round some atoms.", "The cut breaks 8.7 Al–O (1.77 to 1.88 Å), 4.3 Na–O (2.48 to 2.51 Å) and 1.4 Ti–O (1.81 Å) bonds per nm², for the two new faces together.", "The slab's two sides differ, so its energy and stress are their means, and any pair of numbers is in the order of the terminations.", "The slab is bare and stoichiometric. A learned potential (PET-OMat) chose its cut.", "The remaining notes are on the crystal's structure and ground state.", "In a wide-gap oxide of Ti, V, Nb, Ta, Mo or W, the gap in r²SCAN is typically 0 to 15% below the measured edge of absorption, by our tests."], "caution": "Some of these results are doubtful; see the notes after them.", "structure": {"cell": {"a": 9.074, "b": 15.354, "c": 2.915}, "sites": [["Na", "2a", 0, 0, 0], ["Al", "2d", 0, 0.5, 0.5], ["Al", "4g", 0.1877, 0.3533, 0], ["Al", "4h", 0.0137, 0.8014, 0.5], ["Ti", "4g", 0.2328, 0.6428, 0], ["O", "4g", 0.1077, 0.5506, 0], ["O", "4g", 0.1051, 0.2472, 0], ["O", "4g", 0.1175, 0.8521, 0], ["O", "4h", 0.141, 0.7049, 0.5], ["O", "4h", 0.1317, 0.4058, 0.5], ["O", "4h", 0.131, 0.1053, 0.5]], "relaxed_in": "r²SCAN", "starting_structure": "a measured one from the Crystallography Open Database", "slab": {"atoms": 120, "thickness_A": 17.6, "surface_cell": {"a": 2.92, "b": 23.77, "gamma": 90.0}}}, "values": {"mean_surface_energy_J_per_m2": null, "ionisation_energy_eV": null, "electron_affinity_eV": null}, "ground_state": {"method": "r²SCAN", "program": "dft", "energy_above_hull_meV_per_atom": 0, "magnetic_order": "none"}, "notes_on_the_results": {"notes": ["As cut, the slab has an electric field inside, from a polar cut or from charge that passes between its sides, and it wasn't relaxed. Another termination of this face needn't have one. Such a field tilts a slab's levels, and makes its energy depend on its thickness. So its figures are unreliable, and none is given as a value."], "on_the_method": {"known_error": "None applies, since it gives no value."}}, "run_times": {"this_property": ["The learned potential PET-OMat, first guess at the structure, which DFT may not use (40 atoms): 15 s on 4 vCPUs (AMD EPYC).", "The learned potential PET-OMat, screening and relaxations of candidate slabs, 5 runs: from 2.8 min (at most 128 atoms, 1 face) to 14 min (at most 200 atoms, 6 faces) on 16 vCPUs, summing to 29 min.", "r²SCAN relaxation in a fixed cell, 4 runs (cell with vacuum): from 16 s (80 atoms, 6 k-points, 5 steps) to 3.3 min (120 atoms, 12 k-points, 10 steps) on 16 vCPUs, summing to 6.9 min.", "r²SCAN single point, 15 runs: from 14 s (80 atoms, 24 k-points) to 34 min (200 atoms, 38 k-points, cell with vacuum) on 16 vCPUs, summing to 62 min.", "r²SCAN single point, 3 runs (40 atoms): from 36 s (35 k-points) to 79 s (42 k-points) on 4 vCPUs (Intel Xeon), summing to 2.6 min.", "r²SCAN single point with band energies, 2 runs (cell with vacuum): 2.2 min (160 atoms, 12 k-points, bands at 18 k-points) and 5.5 min (120 atoms, 14 k-points, bands at 27 k-points) on 16 vCPUs.", "r²SCAN single point with band energies (40 atoms, 24 k-points, bands at 1 k-point): 33 s on 4 vCPUs (Intel Xeon).", "HSE06 single point with band energies (40 atoms, 24 k-points, bands at 1 k-point): 43 s on 16 vCPUs (Intel Xeon).", "HSE06 single point, 2 runs (80 atoms, cell with vacuum): 65 s (5 k-points) and 74 s (6 k-points) on 16 vCPUs (AMD EPYC).", "Together these used 29 vCPU-hours.", "These runs were for 5 cuts of its faces together."]}}